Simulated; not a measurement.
{"material": "In(101) on YB₆(111) (calcium hexaboride structure)", "family": "metal films on borides", "design": {"metal": "In(101)", "substrate": "YB6(111)"}, "interface": "In(101) on YB₆(111) (calcium hexaboride structure)", "metal_structure": "body-centred tetragonal", "model": "A clean film on a clean face, at 0 K. It is strained to a common cell with at least six of its atoms to a layer, and never to a smaller one or a multiple of that, even where the two lattices match, so it usually meets the face at many different sites. The work of adhesion is the work to part them, or twice the metal's surface energy if that is less. The contact angle follows from it by the Young–Dupré equation.", "method": "r²SCAN+rVV10 with PAW at 450 eV, in the DFT code. The learned potential PET-MAD searched for the face's reconstruction and the film's placing, and DFT relaxed the lowest that it found, with the ceramic's lower half held and the film's outer layers rigid. There is no dipole correction. Each material's crystal and surface energy, and an insulator's band edges, were calculated once beforehand, and aren't among this design's timed runs.", "check_against_measurements": {"summary": "The work of adhesion was compared with published wetting, mostly read at second hand (Samsonov 1973, Passerone 2006 and 2007, and others). Nearly all is of liquid drops, whose works were divided by 0.78, the median ratio of the liquids' measured tensions to the calculated surface energies. On 18 pairs, changes were 1.21 J/m² off, against 1.36 for predicting none. All 18 were calculated to wet fully, though 13 were measured at over 90°, perhaps on oxidised faces. Each value is then twice the metal's surface energy, whatever the substrate. With one disputed pair, Cu on TiB₂, the method is no better than predicting no change. The height is unchecked. Those pairs are all on TiB₂, ZrB₂ and HfB₂, so the other borides are unchecked, as are films of Sb, Bi and compounds.", "properties": {"work of adhesion": {"bar": "missed, with an error in a change of 1.21 J/m² where at most 0.45 was allowed, and 55% of signs right where 80% were needed", "least_change_taken_as_resolved": "1.3 J/m²"}}}, "known_limit": "The work to part is the strained film's, while the metal's surface energy is the unstrained one. The contact angle, the cap on the work of adhesion and any interface energy therefore mix the two, and may be biased where the strain changes the film's area by over 5%, as it does in this cell. The size of that bias wasn't calculated.", "work_of_adhesion_J_per_m2": 0.96, "work_to_part_J_per_m2": 0.96, "work_to_part_before_sides_relax_J_per_m2": 1.12, "work_to_part_by_PET_MAD_J_per_m2": 0.64, "given_back_as_sides_relax_J_per_m2": {"film": 0.05, "ceramic": 0.11}, "contact_angle_degrees": 31, "metal_surface_energy_J_per_m2": 0.52, "ceramic_surface_energy_mean_of_both_faces_J_per_m2": 1.6, "first_layer_above_highest_ceramic_atom_angstrom": 2.27, "first_layer_to_nearest_ceramic_atom": {"In–B": {"least_angstrom": 2.51, "mean_angstrom": 2.77, "film_atoms": 13, "film_atoms_near_the_least": 9, "near_means_within_angstrom": 0.35}, "In–Y": {"least_angstrom": 3.37, "mean_angstrom": 3.68, "film_atoms": 13, "film_atoms_near_the_least": 9, "near_means_within_angstrom": 0.35}}, "in_the_top_angstrom_of_a_cell_of_the_bare_face": "6 B and 1 Y", "area_angstrom2": 115.6, "film_principal_strains": [-0.0075, -0.057], "angle_as_laid_between_film_shortest_in_plane_bond_and_face_shortest_repeat_degrees": 13.9, "k_mesh": [3, 3, 1], "crystals": ["YB₆ is indexed in Pm-3m, with a = 4.084 Å, as DFT relaxed it. It started from the Materials Project's entry mp-2203, which PET-MAD relaxed first."], "structure_relaxed_by_PET_MAD": {"cell_angstrom": [[5.776, 10.005, 0.0], [-11.552, 0.0, 0.0], [0.0, 0.0, 29.783]], "elements": ["B", "B", "B", "B", "B", "B", "B", "B", "B", "B", "B", "B", "Y", "Y", "Y", "Y", "B", "B", "B", "B", "B", "B", "B", "B", "B", "B", "B", "B", "B", "B", "B", "B", "B", "B", "B", "B", "B", "B", "B", "B", "Y", "Y", "Y", "Y", "B", "B", "B", "B", "B", "B", "B", "B", "B", "B", "B", "B", "B", "B", "B", "B", "B", "B", "B", "B", "B", "B", "B", "B", "Y", "Y", "Y", "Y", "B", "B", "B", "B", "B", "B", "B", "B", "B", "B", "B", "B", "B", "B", "B", "B", "B", "B", "B", "B", "B", "B", "B", "B", "Y", "Y", "Y", "Y", "B", "B", "B", "B", "B", "B", "B", "B", "B", "B", "B", "B", "In", "In", "In", "In", "In", "In", "In", "In", "In", "In", "In", "In", "In", "In", "In", "In", "In", "In", "In", "In", "In", "In", "In", "In", "In", "In", "In", "In", "In", "In", "In", "In", "In", "In", "In", "In", "In", "In", "In", "In", "In", "In", "In", "In", "In", "In", "In", "In", "In", "In", "In", "In"], "positions_angstrom": [[-2.084, 4.54, 5.501], [0.804, 9.542, 5.501], [-7.86, 4.54, 5.501], [-4.972, 9.542, 5.501], [2.086, 4.538, 5.502], [4.974, 9.541, 5.502], [-3.69, 4.538, 5.502], [-0.802, 9.541, 5.502], [0.0, 0.928, 5.5], [2.888, 5.93, 5.5], [-5.776, 0.928, 5.5], [-2.888, 5.93, 5.5], [-2.89, 1.671, 6.113], [-0.002, 6.673, 6.113], [-8.666, 1.671, 6.113], [-5.778, 6.673, 6.113], [-0.861, 3.833, 6.274], [2.027, 8.835, 6.274], [-6.637, 3.833, 6.274], [-3.749, 8.835, 6.274], [0.862, 3.832, 6.275], [3.75, 8.835, 6.275], [-4.914, 3.832, 6.275], [-2.026, 8.835, 6.275], [0.0, 2.34, 6.273], [2.888, 7.342, 6.273], [-5.776, 2.34, 6.273], [-2.888, 7.342, 6.273], [0.869, 2.832, 7.724], [3.757, 7.835, 7.724], [-4.907, 2.832, 7.724], [-2.019, 7.835, 7.724], [-0.87, 2.833, 7.724], [2.018, 7.835, 7.724], [-6.646, 2.833, 7.724], [-3.758, 7.835, 7.724], [0.0, 4.338, 7.724], [2.888, 9.341, 7.724], [-5.776, 4.338, 7.724], [-2.888, 9.341, 7.724], [-5.776, 0.007, 8.303], [-2.888, 5.01, 8.303], [0.0, 0.007, 8.303], [2.888, 5.01, 8.303], [-3.758, 2.17, 8.683], [-0.87, 7.172, 8.683], [-9.534, 2.17, 8.683], [-6.646, 7.172, 8.683], [-2.018, 2.17, 8.683], [0.87, 7.172, 8.683], [-7.794, 2.17, 8.683], [-4.906, 7.172, 8.683], [-2.888, 0.663, 8.683], [0.0, 5.665, 8.683], [-8.664, 0.663, 8.683], [-5.776, 5.665, 8.683], [-2.006, 1.16, 10.09], [0.868, 6.167, 10.097], [-7.794, 1.173, 10.092], [-4.903, 6.154, 10.118], [-3.758, 1.169, 10.098], [-0.882, 6.175, 10.117], [-9.53, 1.166, 10.095], [-6.653, 6.163, 10.09], [-2.874, 2.68, 10.119], [-0.002, 7.69, 10.085], [-8.667, 2.674, 10.089], [-5.77, 7.676, 10.099], [-0.027, 3.371, 10.735], [2.923, 8.315, 10.589], [-5.686, 3.34, 10.725], [-2.915, 8.32, 10.732], [-0.849, 0.502, 11.023], [2.013, 5.494, 11.033], [-6.651, 0.517, 11.038], [-3.764, 5.494, 11.11], [-4.918, 0.518, 11.033], [-2.021, 5.521, 11.109], [-10.67, 0.505, 11.045], [-7.807, 5.496, 11.018], [-2.869, 3.994, 11.111], [-0.01, 9.023, 11.015], [-8.671, 3.995, 11.033], [-5.758, 9.005, 11.037], [-1.993, 4.528, 12.565], [0.861, 9.51, 12.465], [-7.785, 4.497, 12.457], [-4.901, 9.52, 12.49], [2.032, 4.495, 12.48], [4.917, 9.505, 12.472], [-3.74, 4.474, 12.566], [-0.883, 9.506, 12.46], [0.008, 1.018, 12.467], [2.882, 6.002, 12.465], [-5.79, 1.003, 12.482], [-2.914, 6.01, 12.563], [-2.861, 1.399, 12.755], [0.163, 6.846, 12.732], [-8.638, 1.732, 12.818], [-6.026, 6.753, 12.759], [-0.76, 3.84, 13.392], [2.056, 8.815, 13.312], [-6.61, 3.794, 13.32], [-3.724, 8.902, 13.427], [0.924, 3.779, 13.428], [3.715, 8.814, 13.316], [-4.954, 3.752, 13.394], [-2.072, 8.826, 13.322], [0.036, 2.391, 13.328], [2.885, 7.383, 13.317], [-5.85, 2.332, 13.416], [-2.934, 7.42, 13.389], [4.445, 9.361, 15.706], [4.619, 12.374, 15.555], [1.584, 12.357, 15.603], [-1.15, 11.226, 15.735], [-4.127, 10.435, 15.701], [5.891, 15.238, 15.602], [2.898, 15.044, 16.154], [-0.289, 14.828, 15.573], [-3.316, 13.436, 15.716], [1.284, 9.214, 15.685], [-1.44, 7.86, 15.558], [1.202, 17.507, 15.622], [8.783, 16.564, 15.71], [1.159, 8.919, 18.772], [2.044, 12.003, 18.721], [-1.068, 11.248, 18.811], [-4.162, 10.454, 18.781], [-7.289, 9.717, 18.788], [3.017, 15.086, 19.068], [-0.144, 14.313, 18.609], [-3.272, 13.524, 18.79], [5.182, 12.758, 18.541], [3.851, 18.171, 18.56], [0.75, 17.396, 18.75], [-2.345, 16.628, 18.776], [6.103, 15.836, 18.724], [3.398, 8.346, 21.584], [4.287, 11.424, 21.584], [1.177, 10.655, 21.584], [-1.934, 9.885, 21.584], [-5.044, 9.116, 21.584], [5.176, 14.503, 21.584], [2.065, 13.733, 21.584], [-1.045, 12.964, 21.584], [-4.155, 12.194, 21.584], [6.064, 17.581, 21.584], [2.954, 16.811, 21.584], [-0.156, 16.042, 21.584], [-3.266, 15.272, 21.584], [2.781, 10.192, 24.283], [3.67, 13.27, 24.283], [0.56, 12.5, 24.283], [-2.55, 11.731, 24.283], [-5.661, 10.961, 24.283], [4.559, 16.348, 24.283], [1.448, 15.579, 24.283], [-1.662, 14.809, 24.283], [6.78, 14.04, 24.283], [-0.329, 9.422, 24.283], [-3.439, 8.652, 24.283], [-0.773, 17.887, 24.283], [7.669, 17.118, 24.283]]}, "structure_relaxed_by_DFT": {"cell_angstrom": [[5.776, 10.005, 0.0], [-11.552, 0.0, 0.0], [0.0, 0.0, 29.783]], "elements": ["B", "B", "B", "B", "B", "B", "B", "B", "B", "B", "B", "B", "Y", "Y", "Y", "Y", "B", "B", "B", "B", "B", "B", "B", "B", "B", "B", "B", "B", "B", "B", "B", "B", "B", "B", "B", "B", "B", "B", "B", "B", "Y", "Y", "Y", "Y", "B", "B", "B", "B", "B", "B", "B", "B", "B", "B", "B", "B", "B", "B", "B", "B", "B", "B", "B", "B", "B", "B", "B", "B", "Y", "Y", "Y", "Y", "B", "B", "B", "B", "B", "B", "B", "B", "B", "B", "B", "B", "B", "B", "B", "B", "B", "B", "B", "B", "B", "B", "B", "B", "Y", "Y", "Y", "Y", "B", "B", "B", "B", "B", "B", "B", "B", "B", "B", "B", "B", "In", "In", "In", "In", "In", "In", "In", "In", "In", "In", "In", "In", "In", "In", "In", "In", "In", "In", "In", "In", "In", "In", "In", "In", "In", "In", "In", "In", "In", "In", "In", "In", "In", "In", "In", "In", "In", "In", "In", "In", "In", "In", "In", "In", "In", "In", "In", "In", "In", "In", "In", "In"], "positions_angstrom": [[-2.084, 4.54, 5.501], [0.804, 9.542, 5.501], [-7.86, 4.54, 5.501], [-4.972, 9.542, 5.501], [2.086, 4.538, 5.502], [4.974, 9.541, 5.502], [-3.69, 4.538, 5.502], [-0.802, 9.541, 5.502], [0.0, 0.928, 5.5], [2.888, 5.93, 5.5], [-5.776, 0.928, 5.5], [-2.888, 5.93, 5.5], [-2.89, 1.671, 6.113], [-0.002, 6.673, 6.113], [-8.666, 1.671, 6.113], [-5.778, 6.673, 6.113], [-0.861, 3.833, 6.274], [2.027, 8.835, 6.274], [-6.637, 3.833, 6.274], [-3.749, 8.835, 6.274], [0.862, 3.832, 6.275], [3.75, 8.835, 6.275], [-4.914, 3.832, 6.275], [-2.026, 8.835, 6.275], [0.0, 2.34, 6.273], [2.888, 7.342, 6.273], [-5.776, 2.34, 6.273], [-2.888, 7.342, 6.273], [0.869, 2.832, 7.724], [3.757, 7.835, 7.724], [-4.907, 2.832, 7.724], [-2.019, 7.835, 7.724], [-0.87, 2.833, 7.724], [2.018, 7.835, 7.724], [-6.646, 2.833, 7.724], [-3.758, 7.835, 7.724], [0.0, 4.338, 7.724], [2.888, 9.341, 7.724], [-5.776, 4.338, 7.724], [-2.888, 9.341, 7.724], [-5.776, 0.007, 8.303], [-2.888, 5.01, 8.303], [0.0, 0.007, 8.303], [2.888, 5.01, 8.303], [-3.758, 2.17, 8.683], [-0.87, 7.172, 8.683], [-9.534, 2.17, 8.683], [-6.646, 7.172, 8.683], [-2.018, 2.17, 8.683], [0.87, 7.172, 8.683], [-7.794, 2.17, 8.683], [-4.906, 7.172, 8.683], [-2.888, 0.663, 8.683], [0.0, 5.665, 8.683], [-8.664, 0.663, 8.683], [-5.776, 5.665, 8.683], [-2.014, 1.163, 10.097], [0.873, 6.163, 10.101], [-7.794, 1.166, 10.099], [-4.896, 6.159, 10.122], [-3.76, 1.168, 10.1], [-0.881, 6.166, 10.124], [-9.533, 1.165, 10.098], [-6.648, 6.166, 10.096], [-2.882, 2.687, 10.123], [0.002, 7.677, 10.095], [-8.664, 2.673, 10.099], [-5.773, 7.677, 10.101], [-0.012, 3.346, 10.506], [2.878, 8.336, 10.502], [-5.739, 3.342, 10.502], [-2.889, 8.33, 10.508], [-0.86, 0.501, 11.032], [2.026, 5.496, 11.039], [-6.651, 0.507, 11.047], [-3.766, 5.506, 11.132], [-4.916, 0.504, 11.031], [-2.015, 5.518, 11.132], [-10.673, 0.506, 11.048], [-7.794, 5.496, 11.033], [-2.878, 3.995, 11.131], [-0.002, 9.007, 11.025], [-8.661, 3.99, 11.051], [-5.766, 9.008, 11.039], [-2.006, 4.52, 12.585], [0.868, 9.498, 12.464], [-7.778, 4.489, 12.473], [-4.902, 9.521, 12.487], [2.041, 4.498, 12.49], [4.918, 9.515, 12.481], [-3.752, 4.484, 12.582], [-0.877, 9.494, 12.467], [0.009, 1.022, 12.469], [2.901, 5.999, 12.477], [-5.782, 0.989, 12.484], [-2.906, 6.016, 12.584], [-2.88, 1.446, 12.7], [0.198, 6.785, 12.701], [-8.639, 1.667, 12.756], [-5.966, 6.779, 12.702], [-0.773, 3.833, 13.429], [2.068, 8.815, 13.324], [-6.624, 3.767, 13.371], [-3.719, 8.89, 13.408], [0.89, 3.801, 13.404], [3.724, 8.817, 13.341], [-4.955, 3.754, 13.436], [-2.072, 8.85, 13.364], [0.047, 2.388, 13.353], [2.9, 7.38, 13.34], [-5.814, 2.332, 13.398], [-2.924, 7.422, 13.445], [4.452, 9.318, 15.763], [4.57, 12.347, 15.576], [1.5, 12.302, 15.648], [-1.185, 10.907, 15.8], [-4.288, 10.622, 15.789], [6.026, 15.137, 15.644], [2.958, 15.017, 16.012], [-0.172, 14.91, 15.577], [-2.974, 13.477, 15.8], [1.366, 9.131, 15.716], [-1.367, 7.76, 15.584], [1.286, 17.588, 15.634], [8.852, 16.579, 15.747], [1.285, 8.85, 18.754], [2.245, 11.945, 18.72], [-0.898, 11.164, 18.813], [-4.041, 10.406, 18.803], [-7.14, 9.693, 18.782], [3.101, 15.024, 18.962], [0.008, 14.176, 18.544], [-3.126, 13.493, 18.822], [5.371, 12.813, 18.474], [3.874, 18.112, 18.558], [0.832, 17.309, 18.712], [-2.199, 16.555, 18.759], [6.202, 15.847, 18.712], [3.192, 8.336, 21.471], [4.08, 11.414, 21.471], [0.97, 10.645, 21.471], [-2.14, 9.875, 21.471], [-5.25, 9.106, 21.471], [4.969, 14.493, 21.471], [1.859, 13.723, 21.471], [-1.251, 12.954, 21.471], [-4.362, 12.184, 21.471], [5.858, 17.571, 21.471], [2.748, 16.801, 21.471], [-0.363, 16.032, 21.471], [-3.473, 15.262, 21.471], [2.575, 10.182, 24.17], [3.464, 13.26, 24.17], [0.353, 12.49, 24.17], [-2.757, 11.721, 24.17], [-5.867, 10.951, 24.17], [4.352, 16.338, 24.17], [1.242, 15.569, 24.17], [-1.868, 14.799, 24.17], [6.574, 14.03, 24.17], [-0.535, 9.412, 24.17], [-3.646, 8.642, 24.17], [-0.98, 17.877, 24.17], [7.462, 17.108, 24.17]]}, "run_times": ["search of a film's placings with PET-MAD (164 atoms): 160 s on 16 vCPUs (AMD EPYC).", "r²SCAN+rVV10 relaxation of a slab, 5 runs (52 to 164 atoms): 36 to 2,116 s each on 16 vCPUs (AMD EPYC, Intel Xeon)."]}